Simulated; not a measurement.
{"formula": "Sm2Be2GeO7", "space_group": "P-42_1m", "property": "orbital make-up of the electronic states", "method": {"name": "r²SCAN, with Löwdin's projections of the states", "program": "our DFT code", "known_error": "In our tests on 61 crystals, our DFT code and VASP agreed within 0.05 eV on a centre and 1 point on a share nine times in ten, but another choice of orbitals often changes a share by 10 to 60% of itself, and typically moves a centre by 0.1 eV, or by 0.3 for an early metal's d and 0.7 for a metal's p."}, "notes": ["Our DFT code projects the states on free atoms' orbitals, made orthogonal by Löwdin's method, and our own script averages over energy, so counts and shares are approximate.", "A shell's centre is the mean energy of the middle 80% of its filled states, over all its element's atoms, and its marks are the means around their 10% and 90% points. Its count includes its share of the bonds, so a formally empty shell has one too.", "What a shell has below the lowest energy that is counted, as in the 2s bands of N, O and F, is left out, so its count can be short.", "Energies are from the valence-band top, and states are counted down to −12 eV, or −17 for Ge 4s. A shell may have gaps between its marks, so its centre is a mean and needn't be a level. Weight in a distant band can pull a mark far out, and the centre too.", "The shares of the highest filled and the lowest empty state are means over any states that are degenerate with them. Those within 0.3 eV can differ, since a flatter band nearby can outweigh that state.", "The d shell of Sm is wide enough to take in part of the neighbours' states, so its weight in the filled states can be too high.", "The remaining notes are on the crystal's structure and ground state.", "Sm is calculated as trivalent, with its 4f electrons held in the core, so their moment and levels are left out. Its PAW file is pslibrary's, regenerated with an added f projector that was set by agreement with VASP.", "Sm's empty 4f level may really lie below the conduction band, and narrow the gap.", "The gap in r²SCAN is usually too narrow, unless a real 4f level lies inside it."], "caution": "Some of these results are doubtful; see the notes after them.", "structure": {"cell": {"a": 7.504, "c": 4.849}, "sites": [["Sm", "4e", 0.1589, 0.6589, 0.4955], ["Be", "4e", 0.3659, 0.8659, 0.0434], ["Ge", "2a", 0, 0, 0], ["O", "2c", 0, 0.5, 0.8239], ["O", "4e", 0.358, 0.858, 0.7183], ["O", "8f", 0.0789, 0.1724, 0.7911]], "relaxed_in": "r²SCAN", "starting_structure": "a measured one from the Crystallography Open Database"}, "values": {"filled_shells": {"Sm 5d": {"electrons_per_atom": 1.1, "centre_eV": -2.16, "lower_mark_eV": -4.5, "upper_mark_eV": -0.5}, "Ge 4s": {"electrons_per_atom": 0.5, "centre_eV": -7.09, "lower_mark_eV": -7.4, "upper_mark_eV": -5.4}, "Ge 4p": {"electrons_per_atom": 1.0, "centre_eV": -4.22, "lower_mark_eV": -5.2, "upper_mark_eV": -2.5}, "O 2p": {"electrons_per_atom": 5.0, "centre_eV": -2.03, "lower_mark_eV": -4.6, "upper_mark_eV": -0.3}}, "shares_within_0.3_eV_of_the_valence_band_top_percent": {"O 2p": 94, "Sm 5d": 3, "the rest": 4}, "shares_within_0.3_eV_of_the_conduction_band_bottom_percent": {"Sm 5d": 20, "O 2p": 12, "Ge 4s": 8, "the rest": 61}, "shares_of_the_highest_filled_state_percent": {"O 2p": 96, "Sm 5d": 1, "the rest": 3}, "shares_of_the_lowest_empty_state_percent": {"Sm 5d": 16, "O 2p": 9, "Ge 4s": 8, "the rest": 67}}, "ground_state": {"method": "r²SCAN", "program": "our DFT code", "energy_above_hull_meV_per_atom": 0, "magnetic_order_without_4f_moments": "none"}, "notes_on_the_results": {"notes": ["The rest of the states lies in shells that aren't named, such as most elements' outer s, or in no orbital, as between the atoms. At the conduction-band bottom it is so large that the named shells are a poor description. Most metals' empty p shells aren't projected on, so their neighbours' counts and shares take in part of that weight."]}, "run_times": {"this_property": ["Our DFT code, r²SCAN single point with density of states (24 atoms, 80 k-points, 768-point k-mesh for the density of states): 34 s on 16 vCPUs (AMD EPYC)."]}}